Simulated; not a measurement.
{"formula": "Sc2Zr2O7", "space_group": "C2/m", "property": "infrared spectrum", "method": {"name": "r²SCAN, from the harmonic vibrations at Γ and the Born charges", "program": "dft", "known_error": "In our tests of r²SCAN on 200 measured infrared and Raman lines of 41 crystals, half of the frequencies were within 1.6% and nine in ten within 7%, soft ones worst, but no intensity was compared with a measurement."}, "notes": ["By symmetry, the optical modes are 8Ag + 7Bg, seen in Raman spectra alone; and 6Au + 9Bu, seen in infrared spectra alone.", "Only a few kinds of bond are examined in naming a mode's motion, so it may also stretch others.", "The lines are at their harmonic, transverse frequencies. Stability away from Γ wasn't calculated. Intensities are areas, averaged over directions and for a mole of the formula as it's written. A relative one has the largest as 100, and is null where symmetry forbids the line. Brackets give the direction of the field that is absorbed. Only the main shares of the kinetic energy are given.", "The remaining notes are on the crystal's structure and ground state.", "The gap in r²SCAN is typically 20 to 30% too narrow, by our tests."], "caution": "Some of these results are doubtful; see the notes after them.", "structure": {"cell": {"a": 6.707, "b": 8.922, "c": 5.479, "beta": 100.57}, "sites": [["Sc", "4g", 0, 0.3113, 0], ["Zr", "4i", 0.2578, 0, 0.3969], ["O", "2c", 0, 0, 0.5], ["O", "4i", 0.4442, 0, 0.7438], ["O", "8j", 0.2284, 0.1846, 0.1953]], "relaxed_in": "r²SCAN", "starting_structure": "a calculated one from the Alexandria database"}, "values": {"infrared_active_lines": 15, "strongest_line_cm-1": 488, "its_intensity_km_per_mol": 2285, "total_intensity_km_per_mol": 13085, "highest_polar_longitudinal_frequency_cm-1": 988, "lines": [{"frequency_cm-1": 33, "symmetry": "Au (∥ b)", "relative_intensity": 2, "raman_active": false, "kinetic_energy": "O 96%"}, {"frequency_cm-1": 33, "symmetry": "Bg", "relative_intensity": null, "raman_active": true, "kinetic_energy": "O 48%, Zr 48%"}, {"frequency_cm-1": 57, "symmetry": "Bu (⊥ b)", "relative_intensity": 8, "raman_active": false, "kinetic_energy": "O 93%"}, {"frequency_cm-1": 162, "symmetry": "Bg", "relative_intensity": null, "raman_active": true, "kinetic_energy": "Sc 56%, O 41%", "motion": "stretches Sc–O"}, {"frequency_cm-1": 164, "symmetry": "Bu (⊥ b)", "relative_intensity": 2, "raman_active": false, "kinetic_energy": "Sc 48%, Zr 32%, O 20%"}, {"frequency_cm-1": 192, "symmetry": "Ag", "relative_intensity": null, "raman_active": true, "kinetic_energy": "Zr 66%, O 23%"}, {"frequency_cm-1": 199, "symmetry": "Au (∥ b)", "relative_intensity": 3, "raman_active": false, "kinetic_energy": "O 92%"}, {"frequency_cm-1": 212, "symmetry": "Bg", "relative_intensity": null, "raman_active": true, "kinetic_energy": "Sc 78%, O 16%"}, {"frequency_cm-1": 218, "symmetry": "Bu (⊥ b)", "relative_intensity": 7, "raman_active": false, "kinetic_energy": "O 69%, Zr 22%"}, {"frequency_cm-1": 270, "symmetry": "Ag", "relative_intensity": null, "raman_active": true, "kinetic_energy": "O 58%, Zr 34%"}, {"frequency_cm-1": 280, "symmetry": "Bu (⊥ b)", "relative_intensity": 98, "raman_active": false, "kinetic_energy": "O 63%, Sc 27%", "motion": "stretches Sc–O"}, {"frequency_cm-1": 281, "symmetry": "Au (∥ b)", "relative_intensity": 0, "raman_active": false, "kinetic_energy": "O 48%, Sc 31%, Zr 22%"}, {"frequency_cm-1": 287, "symmetry": "Bg", "relative_intensity": null, "raman_active": true, "kinetic_energy": "O 75%, Zr 22%", "motion": "stretches Sc–O"}, {"frequency_cm-1": 298, "symmetry": "Ag", "relative_intensity": null, "raman_active": true, "kinetic_energy": "O 57%, Sc 29%"}, {"frequency_cm-1": 318, "symmetry": "Au (∥ b)", "relative_intensity": 30, "raman_active": false, "kinetic_energy": "O 55%, Sc 40%", "motion": "stretches Sc–O"}, {"frequency_cm-1": 329, "symmetry": "Ag", "relative_intensity": null, "raman_active": true, "kinetic_energy": "O 69%, Sc 22%", "motion": "stretches Sc–O"}, {"frequency_cm-1": 369, "symmetry": "Bu (⊥ b)", "relative_intensity": 32, "raman_active": false, "kinetic_energy": "O 88%", "motion": "stretches Zr–O and Sc–O"}, {"frequency_cm-1": 378, "symmetry": "Ag", "relative_intensity": null, "raman_active": true, "kinetic_energy": "Zr 61%, Sc 29%"}, {"frequency_cm-1": 381, "symmetry": "Bg", "relative_intensity": null, "raman_active": true, "kinetic_energy": "O 64%, Sc 27%", "motion": "stretches Sc–O"}, {"frequency_cm-1": 398, "symmetry": "Bu (⊥ b)", "relative_intensity": 38, "raman_active": false, "kinetic_energy": "Sc 50%, O 36%"}, {"frequency_cm-1": 419, "symmetry": "Bg", "relative_intensity": null, "raman_active": true, "kinetic_energy": "O 66%, Sc 30%", "motion": "stretches Sc–O"}, {"frequency_cm-1": 446, "symmetry": "Ag", "relative_intensity": null, "raman_active": true, "kinetic_energy": "O 94%"}, {"frequency_cm-1": 465, "symmetry": "Au (∥ b)", "relative_intensity": 66, "raman_active": false, "kinetic_energy": "O 86%", "motion": "stretches Sc–O"}, {"frequency_cm-1": 488, "symmetry": "Bu (⊥ b)", "relative_intensity": 100, "raman_active": false, "kinetic_energy": "O 80%, Zr 19%", "motion": "stretches Zr–O"}, {"frequency_cm-1": 583, "symmetry": "Ag", "relative_intensity": null, "raman_active": true, "kinetic_energy": "O 93%", "motion": "stretches Zr–O"}, {"frequency_cm-1": 631, "symmetry": "Bu (⊥ b)", "relative_intensity": 48, "raman_active": false, "kinetic_energy": "O 95%", "motion": "stretches Zr–O"}, {"frequency_cm-1": 637, "symmetry": "Au (∥ b)", "relative_intensity": 73, "raman_active": false, "kinetic_energy": "O 94%", "motion": "stretches Sc–O and Zr–O"}, {"frequency_cm-1": 675, "symmetry": "Bg", "relative_intensity": null, "raman_active": true, "kinetic_energy": "O 90%", "motion": "stretches Zr–O"}, {"frequency_cm-1": 781, "symmetry": "Ag", "relative_intensity": null, "raman_active": true, "kinetic_energy": "O 98%", "motion": "stretches Zr–O"}, {"frequency_cm-1": 895, "symmetry": "Bu (⊥ b)", "relative_intensity": 65, "raman_active": false, "kinetic_energy": "O 97%", "motion": "stretches Zr–O"}]}, "ground_state": {"method": "r²SCAN", "program": "dft", "energy_above_hull_meV_per_atom": 178, "magnetic_order": "none"}, "notes_on_the_results": {"notes": ["The second strongest line, at 280 cm⁻¹, is 98% as strong as the strongest, so a small error could make them change places.", "The Born charges, as means over directions and each element's atoms, are 3.81 for Sc, 4.76 for Zr and −2.45 for O. A line's dipole needn't follow from the mean Born charges, since their principal values run from −5.75 to −1.04 for O.", "The polar mode at 33 cm⁻¹ is so soft that a small error in the forces would move it far."]}, "run_times": {"this_property": ["r²SCAN DFPT Γ-point phonons, permittivity and Born charges with their ground state (11 atoms, 64 k-points, further k-points of its own for the field's response): 18 s on 16 vCPUs (AMD EPYC)."]}}